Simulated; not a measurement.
{"title": "Ga(C₂H₅)₂* → GaC₂H₅* + H* + C₂H₄(g), at two bonded surface atoms (In–H and P–Ga(C₂H₅)₂) on InP(110)", "sort": "β-hydride elimination", "process": "epitaxy on InP from the vapour, or its doping, pretreatment or contamination", "equation": "Ga(C₂H₅)₂* → GaC₂H₅* + H* + C₂H₄(g)", "surface": "InP(110): unreconstructed, and the face of cleavage rather than the usual one of growth. It is clean but for the reacting site. The site is two bonded surface atoms (In and P), of which the first bears H and the second Ga(C₂H₅)₂. In the equation, * marks a group on the surface.", "series": [{"series": "β-hydride elimination, as the crystal changes (reaction: Ga(C₂H₅)₂* → GaC₂H₅* + H* + C₂H₄(g); face: (110); cover of the other sites: none; site: two bonded surface atoms; group's atom: the anion; other atom's group: H)", "what_changes": "the crystal", "here": "InP, at two bonded surface atoms (In–H and P–Ga(C₂H₅)₂)"}], "method": {"slab": "The slab has 5 atomic layers, and was built at the bulk's r²SCAN+rVV10 lattice constants. Its lowest layer is held, as is the underside's ending of H. The top's reconstruction and cover were chosen, and weren't tested against others. For this record DFT relaxed all but the 24 held atoms of the slab's 88 (GaIn₃₀P₃₀C₄H₂₃), in a periodic cell of 12.49 by 11.77 Å at 90° (1.47 nm²) that is 27.5 Å high.", "dft": "Plane-wave PAW DFT in our DFT code, with a cutoff of 510 eV (around which the plane waves fade out), a 2×2 mesh of k-points shifted from Γ by 0.5 and 0.5 of a step, Gaussian smearing of 0.02 eV and a dipole correction. Each gas is one molecule in a box, at the same cutoff. Structures were converged on r²SCAN+rVV10's own forces, to 0.03 eV/Å unless a doubt says otherwise, by our optimiser, in which a learned potential only chooses the next point. Each energy is then a single point with a search for lower electronic states, magnetic ones included. The values in HSE06-D3(BJ), rev-vdW-DF2, RPBE and ωB97M-V are such single points on r²SCAN+rVV10's structures, and not those methods' own minima or saddles. RPBE has no dispersion term, so can put a state that dispersion binds, as it does a large adsorbed molecule, far too high.", "search": "Paths were searched with the potential PET-MAD (PET-MAD-S 1.6, learned from r²SCAN without spin), with D3(BJ) added. From 6 choices of reacting atoms it relaxed 106 poses with the bonds half made, tried to climb from 16 of them to saddles, and drove the bonds from 10 other starts, and found 8 paths, repeats included. The choices were of these sorts: the group's β H atom goes to a surface In atom that is bonded to its site; the group's β H atom goes to a surface P atom that is two bonds from its site. 3 of the lowest paths were then tried in DFT. The record gives one that runs downhill from the gas if there is one, and otherwise the lowest, preferring those without side reactions. Each saddle has a negative curvature in DFT, and was followed down on both sides. A lower path, or another reaction altogether, may exist.", "zero_point_terms": "They are harmonic, from the vibrations of 15 atoms at and around the reacting bonds, with all the others held. Each is for r²SCAN+rVV10's own states, and needn't suit a method whose value is between others.", "warnings": "The optimiser's points go through the program's interface for dynamics, which can warn of a trajectory's energy whenever the search jumps to an unrelated structure. A real change of electronic state at a given structure shows against its single point, and is then listed as a doubt."}, "known_errors": ["Too few measurements were found to check this sort of step. Against 2 barriers to ethylene's leaving from ethyl groups on Si(001), with and without Ge, with zero-point terms added and the lowest of our mechanisms for each, r²SCAN+rVV10 was off by 0.06 eV on average (3% of their mean size), and too high in 1. On the same structures the error was 0.17 eV (9%) in HSE06-D3(BJ), 0.16 eV (8%) in rev-vdW-DF2, 0.59 eV (31%) in RPBE. Both references rest on desorption peaks with an assumed prefactor, and are uncertain by about 15%.", "In 94 random steps of this kind, a second search with two to four times the tries found a path more than 0.1 eV lower, or one with no barrier, in 6, where barriers averaged 1.0 eV. Six slower ones hadn't ended, and neither search can find a mechanism that wasn't among its routes.", "On our structures, mostly of non-metals, VASP's single points repeated 133 of r²SCAN+rVV10's barriers to 0.008 eV on average (1% of their mean size), and 159 reaction energies to 0.012 eV (1%). A finer k-mesh moved such values by under 0.01 eV on average (under 1%), and by 0.17 eV at most.", "Energies are electronic ones, extrapolated to no smearing, with no zero-point, thermal or entropy terms and no spin–orbit coupling. They hold for this slab and coverage, and the slab's size wasn't varied for this case."], "doubts": ["Some of these results are doubtful; see the notes after them."], "reacting_bonds": {"site_and_mechanism": "the group's β H atom goes to a surface In atom that is bonded to its site", "bonds_to_form": ["H78–In7"], "bonds_to_break": ["C76–H78"], "bonds_free_to_break_or_stay": ["Ga74–C76", "Ga74–C75"]}, "outcome": "One saddle was found on the path. The path's largest rise is from the path's start to the products apart.", "values": [{"quantity": "barrier", "definition": "The energy of the saddle less that of the path's start. In ωB97M-V, another of the path's saddles or minima gives a larger value, which is the one given.", "eV": {"r²SCAN+rVV10": 1.74, "HSE06-D3(BJ)": 1.86, "rev-vdW-DF2": 1.66, "RPBE": 1.75, "ωB97M-V": 1.95}, "agreement": "The slab's 4 methods with dispersion span 0.29 eV, or 17% of r²SCAN+rVV10's value.", "zero_point_term_to_add_eV": {"r²SCAN+rVV10": -0.16}}, {"quantity": "reverse barrier", "definition": "The energy of the saddle less that of the path's end.", "eV": {"r²SCAN+rVV10": 0.11, "HSE06-D3(BJ)": 0.15, "rev-vdW-DF2": 0.11, "RPBE": 0.09, "ωB97M-V": 0.29}, "agreement": "The slab's 4 methods with dispersion span 0.18 eV, or 164% of r²SCAN+rVV10's value.", "zero_point_term_to_add_eV": {"r²SCAN+rVV10": -0.03}}, {"quantity": "largest rise", "definition": "Each method's own largest rise from one state to a later one, between the reactants and the products, among the states that it calculated. In r²SCAN+rVV10 it's from the path's start to the products apart.", "eV": {"r²SCAN+rVV10": 1.98, "HSE06-D3(BJ)": 2.07, "rev-vdW-DF2": 1.79, "RPBE": 1.75, "ωB97M-V": 2.02}, "agreement": "The slab's 4 methods with dispersion span 0.28 eV, or 14% of r²SCAN+rVV10's value.", "zero_point_term_to_add_eV": {"r²SCAN+rVV10": -0.21}}, {"quantity": "reaction energy", "definition": "The energy of the products apart less that of the surface before the step. It's negative where the step releases energy. The surface after was relaxed from this path's end, and may not be in its lowest form.", "eV": {"r²SCAN+rVV10": 1.94, "HSE06-D3(BJ)": 2.07, "rev-vdW-DF2": 1.75, "RPBE": 1.25, "ωB97M-V": 2.02}, "agreement": "The slab's 4 methods with dispersion agree on the sign, and span 0.32 eV, or 16% of r²SCAN+rVV10's value. RPBE, without dispersion, has the same sign as r²SCAN+rVV10.", "zero_point_term_to_add_eV": {"r²SCAN+rVV10": -0.21}}, {"quantity": "reaction energy to the lowest product found", "definition": "The same equation's energy, to the lowest product of a separate search over sites and conformers, which a learned potential proposed and DFT relaxed. No path to that product was calculated. This case's series take this value. Its route or site, before it relaxed: with the group's Ga atom bridging two atoms of the surface. In it P4 is bonded to H85, In16, In8 and In7; In7 is bonded to P19, P6, P4 and Ga74; Ga74 is bonded to H73, C75, P10 and In7; H85 is bonded to P4.", "eV": {"r²SCAN+rVV10": 0.96, "HSE06-D3(BJ)": 1.08, "rev-vdW-DF2": 0.71, "RPBE": 0.18, "ωB97M-V": 1.13}, "agreement": "The slab's 4 methods with dispersion agree on the sign, and span 0.42 eV, or 44% of r²SCAN+rVV10's value. RPBE, without dispersion, has the same sign as r²SCAN+rVV10."}, {"quantity": "reaction energy before anything leaves", "definition": "The energy of the path's end less that of the surface before the step.", "eV": {"r²SCAN+rVV10": 1.58, "HSE06-D3(BJ)": 1.71, "rev-vdW-DF2": 1.51, "RPBE": 1.54, "ωB97M-V": 1.66}, "agreement": "The slab's 4 methods with dispersion agree on the sign, and span 0.20 eV, or 13% of r²SCAN+rVV10's value. RPBE, without dispersion, has the same sign as r²SCAN+rVV10.", "zero_point_term_to_add_eV": {"r²SCAN+rVV10": -0.14}}, {"quantity": "desorption energy of what leaves", "definition": "The energy of the products apart less that of the path's end. It includes the surface's relaxation afterwards, and no barrier to it was searched for.", "eV": {"r²SCAN+rVV10": 0.35, "HSE06-D3(BJ)": 0.36, "rev-vdW-DF2": 0.24, "RPBE": -0.29, "ωB97M-V": 0.36}, "agreement": "The slab's 4 methods with dispersion agree on the sign, and span 0.12 eV, or 34% of r²SCAN+rVV10's value. RPBE, without dispersion, has the opposite sign to r²SCAN+rVV10.", "zero_point_term_to_add_eV": {"r²SCAN+rVV10": -0.07}}], "rate_constants": {"about": "log₁₀ of rates in s⁻¹ over one saddle at one site, by harmonic transition-state theory. Each takes its method's energies, and r²SCAN+rVV10's quantum vibrations of the atoms that the zero-point terms cover, with those under 50 cm⁻¹ raised to that. The spread is that of the methods with dispersion. It isn't the whole error, since tunnelling, other paths, anharmonic motion and the other atoms' entropy are left out. None is given where a barrier is too low for the theory, or from a molecule that the method binds by under 3kT. They haven't been checked against measurements, and aren't rates of growth or etching.", "tables": [{"of": "From the path's start over the saddle. In ωB97M-V another saddle or minimum gives a larger rise, so there the step is probably slower. The products lie above this saddle, so the whole step can be far slower.", "rates": [{"celsius": 400, "log10_per_second": {"r²SCAN+rVV10": 0.9, "HSE06-D3(BJ)": 0.0, "rev-vdW-DF2": 1.5, "RPBE": 0.8, "ωB97M-V": -0.3}, "spread_in_decades": 1.8}, {"celsius": 550, "log10_per_second": {"r²SCAN+rVV10": 3.2, "HSE06-D3(BJ)": 2.4, "rev-vdW-DF2": 3.6, "RPBE": 3.1, "ωB97M-V": 2.2}, "spread_in_decades": 1.4}, {"celsius": 700, "log10_per_second": {"r²SCAN+rVV10": 4.7, "HSE06-D3(BJ)": 4.1, "rev-vdW-DF2": 5.1, "RPBE": 4.7, "ωB97M-V": 3.9}, "spread_in_decades": 1.2}]}, {"of": "Backwards from the path's end over the saddle. The molecule can desorb instead, so this doesn't rank gases by how readily they react.", "rates": [{"celsius": 400, "log10_per_second": {"r²SCAN+rVV10": 11.6, "HSE06-D3(BJ)": 11.3, "rev-vdW-DF2": null, "RPBE": null, "ωB97M-V": 10.3}}, {"celsius": 550, "log10_per_second": {"r²SCAN+rVV10": 11.8, "HSE06-D3(BJ)": 11.5, "rev-vdW-DF2": null, "RPBE": null, "ωB97M-V": 10.6}}, {"celsius": 700, "log10_per_second": {"r²SCAN+rVV10": 11.8, "HSE06-D3(BJ)": 11.6, "rev-vdW-DF2": null, "RPBE": null, "ωB97M-V": 10.9}}]}]}, "states": {"about": "All of these are r²SCAN+rVV10's, unless a key names another method. An atom's number is its place in the cell, and a bonded neighbour is any atom within about 1.3 times the sum of the covalent radii, which at a saddle can be a mere contact. Energies count from the surface before the step, with any arriving gas far away. An imaginary wavenumber is from DFT's curvature along a direction that the optimiser's model gave, so its size is a lower limit. Stiff vibrations are the harmonic ones above 1300 cm⁻¹, of the atoms around the reacting bonds alone. A slab's gap and edges are those of the whole thin slab at its k-points, surface states and underside included, so they aren't the material's own. Those points omit Γ, so they can overstate even the slab's gap, and serve only to compare states. Where a molecule has no bound empty level, its LUMO is a state of its box. The dipole is the whole cell's, and is positive where its positive end is on top.", "in_order": [{"state": "the surface before the step", "is": "a minimum", "energy_eV": 0.0, "lengths_Å": {"H78–In7": 6.36, "C76–H78": 1.09, "Ga74–C76": 2.9, "Ga74–C75": 1.98}, "bonded_neighbours_Å": {"In7": "P6 2.47, P19 2.50, P4 2.53", "Ga74": "C82 1.97, C75 1.98, P4 2.31", "C75": "H81 1.10, H80 1.10, C76 1.53, Ga74 1.98", "C76": "H78 1.09, H79 1.09, H77 1.09, C75 1.53", "H78": "C76 1.09"}, "bader_charges_e": {"In7": 0.89, "Ga74": 1.14, "C75": -0.38, "C76": 0.05, "H78": 0.0}, "gap_eV": {"r²SCAN+rVV10": 2.03, "HSE06-D3(BJ)": 2.46}, "band_edges_from_the_vacuum_eV": {"r²SCAN+rVV10": {"highest_filled": -5.21, "lowest_empty": -3.17}, "HSE06-D3(BJ)": {"highest_filled": -5.44, "lowest_empty": -2.98}}, "dipole_e_Å": 0.32}, {"state": "the path's start", "is": "a minimum", "energy_eV": -0.05, "lengths_Å": {"H78–In7": 2.78, "C76–H78": 1.1, "Ga74–C76": 2.96, "Ga74–C75": 1.98}, "bonded_neighbours_Å": {"In7": "P19 2.44, P6 2.51, P4 2.51", "Ga74": "C75 1.98, C82 1.99, P4 2.44, P6 2.77", "C75": "H80 1.09, H81 1.10, C76 1.52, Ga74 1.98", "C76": "H79 1.09, H77 1.09, H78 1.10, C75 1.52", "H78": "C76 1.10"}, "bader_charges_e": {"In7": 0.89, "Ga74": 1.15, "C75": -0.34, "C76": 0.03, "H78": -0.05}, "gap_eV": {"r²SCAN+rVV10": 2.02, "HSE06-D3(BJ)": 2.44}, "dipole_e_Å": 0.27, "other_bonds_since_the_reactants": "P6–Ga74 formed"}, {"state": "the saddle", "is": "a saddle", "energy_eV": 1.69, "lengths_Å": {"H78–In7": 1.77, "C76–H78": 2.02, "Ga74–C76": 3.11, "Ga74–C75": 2.28}, "angles_deg": {"C76–H78–In7": 129}, "imaginary_wavenumber_per_cm": 355, "bonded_neighbours_Å": {"In7": "H78 1.77, P19 2.45, P4 2.58, P6 2.58", "Ga74": "C82 1.99, C75 2.28, P4 2.38, P6 2.46", "C75": "H80 1.09, H81 1.09, C76 1.37, Ga74 2.28", "C76": "H79 1.08, H77 1.08, C75 1.37", "H78": "In7 1.77"}, "bader_charges_e": {"In7": 0.96, "Ga74": 1.1, "C75": -0.21, "C76": -0.01, "H78": -0.32}, "gap_eV": {"r²SCAN+rVV10": 1.78, "HSE06-D3(BJ)": 2.23}, "dipole_e_Å": 0.58, "other_bonds_since_the_reactants": "P6–Ga74 formed"}, {"state": "the path's end", "is": "a minimum", "energy_eV": 1.58, "lengths_Å": {"H78–In7": 1.73, "C76–H78": 2.82, "Ga74–C76": 2.82, "Ga74–C75": 2.54}, "bonded_neighbours_Å": {"In7": "H78 1.73, P19 2.47, P6 2.60, P4 2.60", "Ga74": "C82 1.99, P4 2.37, P6 2.43", "C75": "H80 1.08, H81 1.08, C76 1.34", "C76": "H79 1.08, H77 1.08, C75 1.34", "H78": "In7 1.73"}, "bader_charges_e": {"In7": 0.97, "Ga74": 1.05, "C75": -0.12, "C76": -0.04, "H78": -0.35}, "gap_eV": {"r²SCAN+rVV10": 1.92, "HSE06-D3(BJ)": 2.35}, "dipole_e_Å": 0.64, "other_bonds_since_the_reactants": "P6–Ga74 formed"}, {"state": "the surface after the step", "is": "a minimum", "lengths_Å": {"H78–In7": 1.73}, "stiff_vibrations_per_cm": [1450, 1778, 3000, 3056], "bonded_neighbours_Å": {"In7": "H78 1.73, P19 2.49, P4 2.59, P6 2.60", "Ga74": "C82 1.97, P4 2.34, P6 2.40", "H78": "In7 1.73"}, "bader_charges_e": {"In7": 0.99, "Ga74": 1.03, "H78": -0.33}, "gap_eV": {"r²SCAN+rVV10": 1.84, "HSE06-D3(BJ)": 2.28}, "band_edges_from_the_vacuum_eV": {"r²SCAN+rVV10": {"highest_filled": -5.37, "lowest_empty": -3.53}, "HSE06-D3(BJ)": {"highest_filled": -5.61, "lowest_empty": -3.33}}, "dipole_e_Å": 0.19, "other_bonds_since_the_reactants": "P6–Ga74 formed"}, {"state": "the leaving gas", "is": "a molecule of C₂H₄", "stiff_vibrations_per_cm": [1383, 1472, 1684, 3117, 3137, 3196, 3226], "bonded_neighbours_Å": {"C75": "H80 1.08, H81 1.08, C76 1.32", "C76": "H79 1.08, H77 1.08, C75 1.32"}, "bader_charges_e": {"C75": -0.03, "C76": -0.03}, "homo_lumo_gap_eV": {"r²SCAN+rVV10": 6.24, "HSE06-D3(BJ)": 7.1}}]}, "structures": {"about": "Positions in Å of the reacting groups and the atoms that hold them, with the vacuum along +z. The slab is periodic in its plane, so two bonded atoms may be printed a cell apart. The minima and saddles are r²SCAN+rVV10's.", "the path's start": "P4 1.96 4.29 15.79; P6 -1.94 4.24 15.87; In7 -0.03 5.66 15.08; P19 0.01 7.47 13.45; Ga74 0.28 3.55 17.39; C75 0.12 4.91 18.81; C76 0.22 6.35 18.33; H77 1.17 6.56 17.83; H78 -0.60 6.61 17.63; H79 0.13 7.07 19.15; H80 -0.83 4.74 19.33; H81 0.92 4.70 19.53; C82 0.04 1.59 17.54", "the saddle": "P4 1.88 4.32 15.76; P6 -1.84 4.37 15.75; In7 0.05 6.11 15.44; P19 0.02 7.48 13.41; Ga74 0.05 3.43 17.00; C75 0.11 4.56 18.98; C76 0.15 5.92 18.85; H77 1.09 6.45 18.82; H78 0.05 6.83 17.05; H79 -0.74 6.53 18.94; H80 -0.82 4.09 19.29; H81 1.03 4.03 19.20; C82 -0.12 1.55 17.60", "the path's end": "P4 1.83 4.34 15.78; P6 -1.84 4.44 15.76; In7 0.05 6.21 15.54; P19 0.03 7.45 13.40; Ga74 0.01 3.37 16.94; C75 0.20 4.02 19.39; C76 0.34 5.29 18.98; H77 1.31 5.70 18.72; H78 0.03 7.22 16.94; H79 -0.50 5.96 18.89; H80 -0.77 3.64 19.69; H81 1.05 3.37 19.52; C82 -0.30 1.49 17.50"}, "notes_on_the_results": {"doubts": ["This path's product lies 1.0 eV above the lowest that was found in r²SCAN+rVV10, so the rise to it is this path's alone, and the step's may be far lower."]}, "run_times": ["relaxations with the learned potential PET-MAD and D3(BJ) (88 atoms): 66 s on 8 vCPUs (AMD EPYC).", "search for the step's paths with the learned potential PET-MAD and D3(BJ) (88 atoms): 1,886 s on 16 vCPUs (Intel Xeon).", "r²SCAN+rVV10 relaxation in our DFT code, with the learned potential PET-MAD choosing the steps, 8 runs (82 to 88 atoms): 60 to 355 s each on 16 vCPUs (AMD EPYC, Intel Xeon).", "r²SCAN+rVV10 single point in our DFT code, with a search for lower electronic states, 11 runs (82 to 88 atoms): 87 to 475 s each on 16 vCPUs (AMD EPYC, Intel Xeon).", "r²SCAN+rVV10 search for saddles and their ends in our DFT code, with the learned potential PET-MAD choosing the steps (88 atoms): 1,356 s on 16 vCPUs (Intel Xeon).", "search for the lowest product with the learned potential PET-MAD and D3(BJ), 2 runs (88 atoms): 344 to 630 s each on 16 vCPUs (AMD EPYC, Intel Xeon).", "r²SCAN+rVV10 relaxation of a molecule in our DFT code, with the learned potential PET-MAD choosing the steps (6 atoms): 20 s on 8 vCPUs (AMD EPYC).", "r²SCAN+rVV10 single point of a molecule in our DFT code, with a search for lower electronic states (6 atoms): 20 s on 8 vCPUs (AMD EPYC).", "rev-vdW-DF2 single point in our DFT code, with a search for lower electronic states, 2 runs (82 to 88 atoms): 65 to 80 s each on 16 vCPUs (AMD EPYC).", "RPBE single point in our DFT code, with a search for lower electronic states, 2 runs (82 to 88 atoms): 59 to 129 s each on 16 vCPUs (AMD EPYC, Intel Xeon).", "HSE06-D3(BJ) single point in our DFT code, with a search for lower electronic states, 2 runs (82 to 88 atoms): 22 to 25 s each on one H100.", "ωB97M-V single point in our DFT code, with a search for lower electronic states, 2 runs (82 to 88 atoms): 72 to 80 s each on one H100.", "rev-vdW-DF2 single point of a molecule in our DFT code, with a search for lower electronic states (6 atoms): 11 s on 8 vCPUs (AMD EPYC).", "RPBE single point of a molecule in our DFT code, with a search for lower electronic states (6 atoms): 7 s on 8 vCPUs (AMD EPYC).", "HSE06-D3(BJ) single point of a molecule in our DFT code, with a search for lower electronic states (6 atoms): 11 s on 8 vCPUs (AMD EPYC).", "ωB97M-V single point of a molecule in our DFT code, with a search for lower electronic states (6 atoms): 32 s on 8 vCPUs (AMD EPYC).", "rev-vdW-DF2 single points on 4 structures in our DFT code, with a search for lower electronic states (88 atoms): 326 s on 16 vCPUs (AMD EPYC).", "RPBE single points on 4 structures in our DFT code, with a search for lower electronic states (88 atoms): 725 s on 16 vCPUs (Intel Xeon).", "HSE06-D3(BJ) single points on 4 structures in our DFT code, with a search for lower electronic states (88 atoms): 87 s on one H100.", "ωB97M-V single points on 4 structures in our DFT code, with a search for lower electronic states (88 atoms): 266 s on one H100.", "r²SCAN+rVV10 force constants by finite differences in our DFT code, 5 runs (82 to 88 atoms): 1,250 to 2,075 s each on 16 vCPUs (AMD EPYC, Intel Xeon).", "r²SCAN+rVV10 force constants by finite differences in our DFT code (6 atoms): 68 s on 8 vCPUs (AMD EPYC)."]}